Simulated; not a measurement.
{"material": "amorphous SiO₂/largely crystalline HfO₂ with an oxide layer of 75% Ti and 25% Ge", "family": "dipole layers between amorphous silica and largely crystalline hafnia", "design": {"dopant": "Ti", "codopant": "Ge", "share": 25}, "added_cations_1e14_per_cm2": {"Ge": 1.81, "Ti": 5.44}, "method": "Learned potentials made this structure. NEP89 quenched the two films, and PET-MAD relaxed them, and then, with every mass set to 25 u, melted the middle of the stack at 5000 K, held it at 3200 K for 4.5 ps, cooled it to 1400 K in 9 ps and then to 100 K, and relaxed it. r²SCAN at 500 eV (PAW, Γ point, dipole correction) then relaxed it for up to 12 steps, towards 0.12 eV/Å. Atoms tagged 0 stayed where the potentials put them, and those tagged 2 moved as one body. The undoped stacks' and crystalline oxides' values were calculated beforehand in the DFT code, with the same PAW files. A threshold shift is the vacuum step of a blank, which is the same stack with a layer of HfO₂, less this stack's.", "check_against_measurements": "This method missed its check: for six elements, differences between mean shifts were 0.32 V off, where 0.25 was allowed and predicting no change gives 0.44. That supports a large change's direction, and not its size. The other quantities are unchecked. No measured shift was compared for Ge. Measured with Ti alone, in other stacks: about +0.25 V for 1 nm of its oxide (Maeng et al., Applied Physics Letters 96, 082905, 2010).", "limits": "There is no silicon channel, gate metal or fixed charge, and the layer was put at the interface by hand. The potentials have no explicit long-range electrostatics. PET-MAD's energies favour large dipoles more than r²SCAN's do, so it probably exaggerates differences between layers. The slab's free faces can set its gap. The melt's height is fixed by an assumed volume for each oxide, which the added thickness mostly repeats.", "note": "This is one small glass. Its step scatters from glass to glass by 0.6 to 1.2 V, depending on the layer, so only the mean of many is a prediction. A state's shares are as the DFT code divides it among the atoms, and another division would give other shares.", "zero_of_the_shifts": "The blank only adds HfO₂ to HfO₂, which should shift nothing, yet its vacuum step lies 0.26 ± 0.05 V from that of the stack with no layer, for an unknown cause. So the zero of these shifts is unsure by about that much, and those from the blank were mostly more negative than the measured ones. This layer's mean shift is negative from the blank and positive from the stack with no layer, so the calculation doesn't show which way it moves a threshold.", "threshold_shift_of_all_cells_V": {"mean": -0.078, "standard_error": 0.054, "cells": 124, "mean_from_the_stack_with_no_layer": 0.187}, "r2SCAN": {"vacuum_step_hafnia_less_silica_eV": -2.052, "slab_gap_eV": 3.665, "highest_filled_state_shares": {"O": 0.95, "Si": 0.0, "Hf": 0.03, "Ge": 0.0, "Ti": 0.02}, "lowest_empty_state_shares": {"O": 0.2, "Si": 0.0, "Hf": 0.02, "Ge": 0.0, "Ti": 0.77}, "threshold_shift_V": 0.701, "largest_force_left_eV_per_angstrom": 0.061, "dopants": {"Ge": {"effective_coordination_number": 3.93, "oxygen_bond_angstrom": 1.778, "share_of_its_oxygens_on_Si": 0.0, "share_of_its_oxygens_on_Hf": 0.75}, "Ti": {"effective_coordination_number": 4.03, "oxygen_bond_angstrom": 1.831, "share_of_its_oxygens_on_Si": 0.2, "share_of_its_oxygens_on_Hf": 0.5}}, "Si_O_Si_bridges": 46, "oxygens_on_one_Si": 4, "O_O_bonds": 0}, "structure_from_the_learned_potentials": {"cell_angstrom": [10.5, 10.5, 29.0], "elements": "O O O O Si O O Si O Si O Si O O O O O Si Si O O Si Si Si O Si O O O Si O O O Si Si O O O Si O Si O O Si O Si O O Si O O O O O Si O O O O O O Si O Si Si O O O Si O O Si O O Hf O O O O O Hf O Hf Hf O O O Hf Hf O Hf Hf O O Hf Hf O O O O O O O O O Hf O O Hf Hf O O O O O O O Hf O O O Hf Hf Hf O Hf Hf O O O Hf O O O Hf O O O Hf O Hf O Hf O O O O Ge Ti O O Ti Ti Ti O O O O Ge O O O Ti O O O O Ti", "tags": "111010101100111010101010011111110101000001110000000000011001110011110001112212122212112122222111111122121221212212112121112111222212211221112122111111111111111111111111", "positions_angstrom": [[2.508, 5.923, 11.552], [7.802, 8.198, 9.926], [10.023, 2.13, 12.125], [5.884, 2.443, 5.602], [0.935, 1.546, 11.6], [0.564, 1.267, 5.517], [7.601, 9.809, 15.079], [8.22, 1.629, 8.402], [8.793, 5.946, 9.302], [3.716, 5.391, 10.615], [4.979, 0.571, 7.368], [3.121, 4.092, 7.785], [6.926, 10.152, 11.671], [0.504, 8.78, 9.998], [1.239, 8.012, 12.497], [8.508, 2.124, 5.363], [9.381, 9.353, 11.816], [9.2, 8.319, 5.98], [1.416, 7.837, 9.057], [8.0, 7.351, 5.374], [5.469, 0.781, 9.958], [5.835, 0.018, 8.621], [7.889, 8.846, 11.442], [1.862, 1.843, 8.88], [3.276, 1.653, 5.734], [4.384, 7.74, 9.185], [8.398, 1.98, 9.952], [3.212, 4.936, 9.15], [10.014, 3.99, 10.286], [1.192, 6.383, 12.395], [7.835, 3.505, 12.027], [0.857, 6.289, 9.187], [7.012, 6.582, 7.651], [10.155, 5.584, 10.057], [3.934, 6.487, 6.272], [2.891, 8.135, 9.666], [9.583, 1.3, 7.599], [5.411, 6.386, 5.578], [4.66, 1.943, 6.552], [0.157, 7.94, 5.33], [6.974, 6.236, 6.049], [1.187, 0.012, 12.009], [3.204, 2.025, 9.825], [9.032, 2.944, 11.098], [1.915, 0.639, 7.788], [9.534, 1.0, 5.996], [1.792, 3.168, 7.917], [2.84, 7.321, 5.413], [8.152, 7.243, 8.611], [7.395, 0.229, 8.214], [2.162, 9.77, 5.527], [4.149, 7.168, 7.714], [7.429, 4.682, 5.731], [3.195, 5.057, 6.497], [1.643, 8.293, 5.91], [4.768, 1.618, 12.112], [4.811, 6.579, 10.279], [9.048, 9.944, 5.728], [7.467, 2.858, 7.644], [10.304, 6.177, 11.551], [4.262, 4.032, 11.323], [5.405, 0.234, 11.488], [4.41, 3.12, 7.641], [1.981, 0.748, 6.143], [3.652, 2.521, 11.331], [0.728, 1.569, 9.972], [5.417, 8.968, 8.966], [2.207, 2.428, 12.109], [7.337, 3.072, 6.036], [9.196, 7.953, 7.583], [1.437, 8.235, 7.507], [0.466, 9.128, 11.592], [3.702, 1.242, 16.602], [4.238, 5.718, 19.34], [2.268, 0.511, 23.242], [0.515, 6.909, 23.666], [1.716, 0.82, 18.45], [2.271, 9.757, 21.657], [3.124, 9.11, 17.788], [5.769, 9.765, 21.654], [9.267, 0.512, 23.24], [5.768, 7.238, 21.855], [9.185, 9.762, 19.547], [5.768, 0.514, 23.238], [7.189, 5.597, 18.976], [4.168, 0.682, 19.405], [5.768, 1.988, 21.848], [2.238, 10.335, 16.395], [7.519, 8.351, 22.138], [7.519, 4.469, 23.611], [5.768, 5.764, 23.243], [0.52, 3.097, 22.14], [4.019, 4.468, 23.614], [8.864, 4.158, 14.565], [7.613, 7.305, 17.994], [7.639, 1.827, 18.293], [4.037, 8.585, 20.042], [9.524, 6.487, 18.613], [7.281, 7.052, 15.814], [0.604, 9.008, 17.014], [0.518, 4.467, 23.611], [9.269, 7.233, 21.845], [1.856, 6.381, 18.784], [7.521, 6.911, 23.665], [7.556, 8.412, 19.929], [7.519, 3.101, 22.137], [2.268, 7.23, 21.852], [9.115, 3.403, 17.951], [4.017, 8.349, 22.142], [2.422, 4.61, 19.556], [7.518, 9.719, 23.613], [0.517, 9.716, 23.608], [8.215, 1.254, 16.43], [2.268, 1.98, 21.85], [6.142, 0.413, 17.542], [4.816, 7.489, 14.298], [4.016, 6.91, 23.67], [9.125, 4.705, 19.437], [9.269, 1.983, 21.85], [0.529, 0.98, 16.116], [3.993, 3.309, 20.119], [5.709, 4.356, 19.559], [4.018, 3.1, 22.139], [5.749, 9.755, 19.339], [0.518, 3.698, 19.771], [0.524, 2.389, 17.717], [2.268, 5.76, 23.243], [5.768, 4.516, 21.656], [4.017, 1.66, 23.666], [4.019, 9.718, 23.615], [3.813, 7.145, 17.917], [7.517, 1.662, 23.663], [9.266, 9.76, 21.655], [4.934, 5.915, 16.731], [2.404, 9.844, 19.554], [9.269, 4.51, 21.654], [0.518, 1.658, 23.669], [0.546, 8.963, 19.969], [9.485, 10.129, 16.168], [2.611, 9.563, 14.64], [9.268, 5.763, 23.237], [7.534, 3.288, 20.01], [0.519, 8.346, 22.137], [2.27, 4.509, 21.658], [1.06, 5.526, 13.738], [7.413, 0.456, 19.757], [5.185, 10.279, 14.627], [5.676, 6.302, 15.228], [8.065, 8.179, 14.426], [10.178, 6.29, 16.102], [2.593, 3.201, 18.09], [4.14, 9.125, 13.797], [7.322, 3.662, 13.814], [10.498, 4.835, 15.093], [5.739, 8.132, 18.064], [9.616, 0.969, 18.591], [4.414, 9.554, 11.995], [6.572, 2.222, 14.664], [3.982, 1.994, 18.16], [7.565, 7.834, 12.693], [6.154, 5.014, 14.178], [2.361, 6.984, 16.468], [6.405, 0.693, 15.654], [8.607, 9.057, 17.676], [9.708, 8.649, 14.732], [0.752, 3.705, 16.226], [5.604, 2.882, 18.138], [0.797, 7.142, 17.263]]}, "structure_after_r2SCAN": {"cell_angstrom": [10.5, 10.5, 29.0], "elements": "O O O O Si O O Si O Si O Si O O O O O Si Si O O Si Si Si O Si O O O Si O O O Si Si O O O Si O Si O O Si O Si O O Si O O O O O Si O O O O O O Si O Si Si O O O Si O O Si O O Hf O O O O O Hf O Hf Hf O O O Hf Hf O Hf Hf O O Hf Hf O O O O O O O O O Hf O O Hf Hf O O O O O O O Hf O O O Hf Hf Hf O Hf Hf O O O Hf O O O Hf O O O Hf O Hf O Hf O O O O Ge Ti O O Ti Ti Ti O O O O Ge O O O Ti O O O O Ti", "tags": "111010101100111010101010011111110101000001110000000000011001110011110001112212122212112122222111111122121221212212112121112111222212211221112122111111111111111111111111", "positions_angstrom": [[2.544, 5.967, 11.511], [7.789, 8.238, 9.886], [10.022, 2.199, 12.11], [5.884, 2.443, 5.602], [0.93, 1.59, 11.596], [0.564, 1.267, 5.517], [7.688, 9.912, 14.966], [8.22, 1.629, 8.402], [8.791, 5.973, 9.344], [3.741, 5.403, 10.585], [4.979, 0.571, 7.368], [3.121, 4.092, 7.785], [6.94, 10.2, 11.645], [0.515, 8.842, 9.97], [1.242, 8.055, 12.44], [8.508, 2.124, 5.363], [9.378, 9.397, 11.768], [9.2, 8.319, 5.98], [1.426, 7.873, 9.056], [8.0, 7.351, 5.374], [5.483, 0.829, 9.933], [5.835, 0.018, 8.621], [7.889, 8.891, 11.385], [1.862, 1.843, 8.88], [3.276, 1.653, 5.734], [4.385, 7.753, 9.178], [8.409, 1.996, 9.948], [3.2, 4.947, 9.139], [10.074, 4.003, 10.212], [1.24, 6.432, 12.346], [7.893, 3.662, 11.925], [0.864, 6.332, 9.194], [7.012, 6.582, 7.651], [10.175, 5.608, 10.049], [3.934, 6.487, 6.272], [2.901, 8.167, 9.664], [9.583, 1.3, 7.599], [5.411, 6.386, 5.578], [4.66, 1.943, 6.552], [0.157, 7.94, 5.33], [6.974, 6.236, 6.049], [1.161, 0.06, 12.03], [3.201, 2.023, 9.825], [9.068, 2.999, 11.037], [1.915, 0.639, 7.788], [9.534, 1.0, 5.996], [1.792, 3.168, 7.917], [2.84, 7.321, 5.413], [8.152, 7.243, 8.611], [7.395, 0.229, 8.214], [2.162, 9.77, 5.527], [4.149, 7.168, 7.714], [7.429, 4.682, 5.731], [3.195, 5.057, 6.497], [1.643, 8.293, 5.91], [4.765, 1.644, 12.096], [4.833, 6.588, 10.252], [9.048, 9.944, 5.728], [7.467, 2.858, 7.644], [10.333, 6.157, 11.56], [4.273, 4.046, 11.298], [5.423, 0.284, 11.454], [4.41, 3.12, 7.641], [1.981, 0.748, 6.143], [3.646, 2.544, 11.32], [0.726, 1.576, 9.97], [5.414, 8.98, 8.968], [2.2, 2.474, 12.1], [7.337, 3.072, 6.036], [9.196, 7.953, 7.583], [1.437, 8.235, 7.507], [0.464, 9.18, 11.56], [3.834, 1.385, 16.453], [4.36, 5.883, 19.216], [2.412, 0.699, 23.077], [0.66, 7.097, 23.501], [1.844, 0.974, 18.294], [2.416, 9.945, 21.493], [3.231, 9.257, 17.63], [5.913, 9.953, 21.489], [9.411, 0.7, 23.075], [5.913, 7.426, 21.69], [9.328, 9.922, 19.383], [5.912, 0.702, 23.074], [7.322, 5.747, 18.806], [4.296, 0.845, 19.248], [5.912, 2.176, 21.684], [2.361, 10.501, 16.237], [7.664, 8.539, 21.973], [7.663, 4.657, 23.446], [5.912, 5.952, 23.078], [0.664, 3.285, 21.975], [4.164, 4.656, 23.45], [8.939, 4.293, 14.498], [7.76, 7.46, 17.857], [7.771, 1.984, 18.139], [4.18, 8.76, 19.883], [9.652, 6.651, 18.499], [7.409, 7.139, 15.718], [0.733, 9.173, 16.842], [0.663, 4.655, 23.446], [9.413, 7.421, 21.68], [2.0, 6.546, 18.616], [7.666, 7.099, 23.5], [7.694, 8.58, 19.773], [7.663, 3.289, 21.972], [2.413, 7.418, 21.687], [9.242, 3.56, 17.788], [4.161, 8.537, 21.977], [2.556, 4.774, 19.397], [7.663, 9.907, 23.448], [0.661, 9.904, 23.444], [8.333, 1.388, 16.284], [2.413, 2.168, 21.686], [6.267, 0.547, 17.404], [4.965, 7.636, 14.286], [4.16, 7.098, 23.505], [9.251, 4.859, 19.274], [9.414, 2.171, 21.686], [0.648, 1.133, 15.966], [4.132, 3.476, 19.958], [5.838, 4.527, 19.387], [4.162, 3.288, 21.975], [5.886, 9.918, 19.177], [0.651, 3.87, 19.608], [0.647, 2.531, 17.576], [2.412, 5.948, 23.079], [5.912, 4.704, 21.491], [4.162, 1.848, 23.501], [4.164, 9.906, 23.45], [3.952, 7.296, 17.773], [7.662, 1.85, 23.499], [9.41, 9.948, 21.49], [5.058, 5.999, 16.648], [2.541, 10.005, 19.388], [9.414, 4.698, 21.489], [0.662, 1.846, 23.504], [0.683, 9.126, 19.813], [9.606, 10.266, 15.995], [2.681, 9.666, 14.509], [9.412, 5.951, 23.072], [7.662, 3.454, 19.847], [0.664, 8.534, 21.972], [2.415, 4.697, 21.494], [1.181, 5.611, 13.713], [7.554, 0.618, 19.601], [5.266, 10.419, 14.502], [5.803, 6.395, 15.152], [8.149, 8.279, 14.318], [10.284, 6.431, 16.004], [2.732, 3.358, 17.943], [4.224, 9.217, 13.724], [7.416, 3.794, 13.707], [10.579, 4.955, 15.022], [5.873, 8.282, 17.913], [9.746, 1.128, 18.446], [4.437, 9.582, 11.914], [6.689, 2.326, 14.507], [4.111, 2.155, 18.002], [7.574, 7.865, 12.626], [6.231, 5.129, 14.066], [2.51, 7.134, 16.296], [6.512, 0.812, 15.516], [8.752, 9.21, 17.522], [9.802, 8.751, 14.599], [0.904, 3.841, 16.107], [5.736, 3.03, 17.98], [0.952, 7.31, 17.098]]}, "run_times": ["melt and quench of 2 cells with the learned potential PET-MAD, 64 runs (168 atoms): 2,078 to 5,121 s each on 4 vCPUs (AMD EPYC, Intel Xeon).", "r²SCAN relaxation, 128 runs (168 atoms): 101 to 669 s each on 16 vCPUs (AMD EPYC, Intel Xeon).", "HSE06 single point, 4 runs (168 atoms): 376 to 597 s each on 16 vCPUs (AMD EPYC)."]}